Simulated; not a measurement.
{"formula": "Mg14CoVO16", "space_group": "Pmmm", "property": "band gap and magnetic moments under pressure", "method": {"name": "r²SCAN+U (U = 2.3 eV on Co and 1 eV on V), from cells of slightly less and more volume with the shape and atoms relaxed, at 0 K", "program": "dft", "known_error": "In our tests of r²SCAN on nine mostly stiff crystals without moments, the gap's dE/d ln V was on average 1.0 eV from the measured one and its dE/dP 7 meV per GPa, though a soft crystal's error per GPa can be many times that, and those tests say nothing of a magnet's slopes."}, "notes": ["The remaining notes are on the crystal's structure and ground state.", "In our tests on oxides, the gap in r²SCAN with a U missed measured ones by 0.5 eV on average, and was about as often too wide as too narrow.", "r²SCAN+U can choose the wrong magnetic order, or give one to a crystal that really has none."], "caution": "The crystal's structure or ground state is in some doubt; see the notes after the results.", "structure": {"cell": {"a": 4.22, "b": 8.439, "c": 8.43}, "sites": [["Mg", "1a", 0, 0, 0], ["Mg", "1c", 0, 0, 0.5], ["Mg", "2o", 0.5, 0.2503, 0], ["Mg", "2p", 0.5, 0.2492, 0.5], ["Mg", "2s", 0.5, 0, 0.2498], ["Mg", "2t", 0.5, 0.5, 0.2487], ["Mg", "4u", 0, 0.2495, 0.2491], ["Co", "1e", 0, 0.5, 0], ["V", "1g", 0, 0.5, 0.5], ["O", "1b", 0.5, 0, 0], ["O", "1d", 0.5, 0, 0.5], ["O", "1f", 0.5, 0.5, 0], ["O", "1h", 0.5, 0.5, 0.5], ["O", "2m", 0, 0.2456, 0], ["O", "2n", 0, 0.2454, 0.5], ["O", "2q", 0, 0, 0.2499], ["O", "2r", 0, 0.5, 0.2478], ["O", "4v", 0.5, 0.2508, 0.25]], "relaxed_in": "r²SCAN+U (U = 2.3 eV on Co and 1 eV on V)", "starting_structure": "a calculated one from the Materials Project"}, "values": {"gap_slope_with_pressure_meV_per_GPa": -8.0, "gap_slope_with_log_volume_eV": 1.35, "least_direct_gap_slope_with_log_volume_eV": null, "log_moment_slope_with_log_volume": 0.12, "hydrostatic_bulk_modulus_GPa": 170}, "ground_state": {"method": "r²SCAN+U", "program": "dft", "energy_above_hull_meV_per_atom": 36, "band_gap_eV": 1.3, "magnetic_order": "antiferromagnetic"}, "notes_on_the_results": {"notes": ["With 2% less and more volume (steps of 0.02 in ln V), and the shape and atoms relaxed, in the same magnetic order, the pressure changes by +3.53 and −3.25 GPa, which is a bulk modulus of 170 GPa. Each 1% of volume changes a by 0.33%, b by 0.33% and c by 0.33%.", "The r²SCAN+U gap changes by −27 meV when squeezed and by +27 meV when stretched, so dE/d ln V is 1.35 eV and dE/dP is −8.0 meV per GPa.", "The least direct gap is given no slope, since the cell folds the bands of a smaller one.", "The integral of the spin density's size, which is 0.18 μB per atom, changes by −0.25% when squeezed and by +0.24% when stretched, so d ln m/d ln V is 0.12.", "The remaining notes are on the crystal's structure and ground state.", "The lowest calculated mixture of competing phases rests on the fitted energy of Co, with which that metal's compounds are usually off by 0.1 eV for each of its atoms, and seldom by over 0.3. Alloys and other metal-rich compounds of Co are left out in r²SCAN+U, and one of them might lower the mixture."]}, "run_times": {"this_property": ["r²SCAN+U relaxation in a fixed cell, 9 runs (64 atoms, 90 k-points, spin-polarised): from 2.7 min (2 steps) to 14 min (3 steps) on 16 vCPUs, summing to 85 min.", "r²SCAN+U single point with band energies, 3 runs (64 atoms, 90 k-points, bands at 63 k-points, spin-polarised): 3.4 to 6.7 min each on 16 vCPUs (Intel Xeon), summing to 16 min.", "Together these used 27 vCPU-hours."]}}